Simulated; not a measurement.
{"step": "IrO(CH2CHCH2)* → IrO* + CH2CHCH2*", "face": "Ir(111)", "about": "Part of a network of reactions for the thermal atomic layer deposition of Ir on itself. The slab was cut from the crystal at rev-vdW-DF2's lattice (a = 3.859 Å), and is 11.1 Å thick, with its lowest 67% of atoms held. In rev-vdW-DF2's tests of this slab with Cl, CO and an adatom, a finer k-mesh than the energies' moved an energy of adsorption by up to 0.02 eV (1.0%), a wider cell (where the site was the same) by 0.05 eV (2.3%), and more held layers by 0.06 eV (2.9%), where the percentages are of those energies' mean size.", "method": "Plane-wave PAW DFT in our DFT code. rev-vdW-DF2 made the structures and vibrations, from starts that learned potentials proposed, and r²SCAN+rVV10, optB88-vdW and RPBE are single points on those structures. optB88-vdW is close kin to rev-vdW-DF2, so their agreement shows little, and RPBE has no dispersion, so it binds large fragments too weakly. A star marks what is adsorbed. Each fragment is alone in its cell on a clean face, where a film that grows is crowded and rough. Energies are electronic, with no zero-point energy unless they say so. The slab is Ir96, with its lowest 64 atoms held, in a cell of 1.03 nm² by 27.5 Å, with a dipole correction. Its k-mesh is 2×2 shifted for structures and 3×3 shifted for energies, which are extrapolated from a Gaussian smearing of 0.2 eV. Each energy had a search for lower electronic states. rev-vdW-DF2's also tested for a magnet, and the other methods have spin only where it found one. Wavenumbers are with the slab held still, so by the reduced mass the stretch of a bond to one of its atoms is too low, by up to about half where that atom is much the lighter. Reactants and products are each at their lowest found, and apart, from runs that aren't among those timed here. Atoms count as bonded within 1.22 times the sum of their covalent radii plus 0.1 Å, and hollows of different stacking aren't told apart.", "search": "The learned potential PET-MAD began 32 scans, and refined the lowest, which it also tried at 24 other places. Another learned potential climbed from 32 copies of the lowest tops. DFT tried 4 of the lowest paths, and a lower one may exist. Moves between sites and conformers are taken to be faster than the step. One calculator jumped between all these structures, which is the likely cause of any warning on its trajectory's energy.", "known_errors": ["Against 15 barriers of small molecules on Ru, Rh, Ir and NiAl, derived from measurements (three are those of functionals that match molecular beams, one of them RPBE), the mean absolute error was 0.41 eV (46% of the mean size) in rev-vdW-DF2, 0.50 (55%) in r²SCAN+rVV10, 0.35 (39%) in optB88-vdW and 0.16 (18%) in RPBE. On average rev-vdW-DF2 put the 7 from the gas 0.56 eV (77%) too low, the 5 splittings on the surface 0.29 eV (31%) too low and the 3 recombinations 0.28 eV (22%) too high. In rev-vdW-DF2, 29 differences between them of over 0.2 eV (0.87 on average) were 58% off, and 86% had the right sign. So rev-vdW-DF2 missed our pass mark (0.2 eV and 25%, with differences under 50% off and 85% right in sign). RPBE met it. Trends between faces are barely tested. No measured case had a halogen, a precursor or a large ligand, or was on Mo or a silicide.", "In all 26 whole reactions that were checked against tabulated enthalpies (of metal halides, carbonyls and RuO₄), all four methods put the way from the gaseous precursor to the film too far uphill, by a mean 1.6 to 1.9 eV a molecule (47% to 57% of the mean size). Their spread doesn't show this error, and how it's shared among the steps is unknown.", "A random 162 steps were searched again on PET-MAD alone, about three times as hard and from another seed. In rev-vdW-DF2 its top was over 0.1 eV lower (about 14% of a typical barrier) in 24, and that much higher in 11. Only 10 of the lower ones were converged saddles that lead to the products, and those were at most 0.5 eV lower.", "As a test of the program alone, VASP made r²SCAN+rVV10 single points on the same structures for 1099 steps of smaller fragments without spin. Its barriers differed from our DFT code's by a mean 0.004 eV (0.6% of their mean size), and by at most 0.03."], "outcome": "The top is a saddle that was converged on DFT's forces, with a negative curvature along its mode. DFT relaxations from its two sides gave the structures before and after it. Those could stop at 0.05 eV/Å, so either may be a shelf and no true minimum.", "top_above_the_reactants_eV": {"rev-vdW-DF2": 0.41, "r²SCAN+rVV10": 0.41, "optB88-vdW": 0.43, "RPBE": 0.45, "range": "0.04 eV, 9% of their mean size (0.02 eV without RPBE)"}, "reaction_energy_eV": {"rev-vdW-DF2": -0.63, "r²SCAN+rVV10": -0.73, "optB88-vdW": -0.59, "RPBE": -0.6, "range": "0.14 eV, 22% of their mean size (0.14 eV without RPBE)", "signs": "agree"}, "rates": {"about": "By transition-state theory, at kT/h over the highest in free energy of the top and the two sides, with no tunnelling, diffusion or count of equivalent paths. Where two fragments meet, a constant is per site, and is to be multiplied by both coverages. The adsorbate's atoms vibrate harmonically on a rigid slab, with imaginary modes and those under 50 cm⁻¹ raised to that, which understates the entropy of what is loosely bound.", "°C": [200, 300, 400], "forward": {"rev-vdW-DF2_zero_point_change_to_the_top_eV": -0.02, "rev-vdW-DF2_prefactor_over_the_top_at_300_°C_per_s": "5.1e+12", "log10_rate_constant_per_s": {"rev-vdW-DF2": [8.5, 9.2, 9.8], "r²SCAN+rVV10": [8.5, 9.3, 9.8], "optB88-vdW": [8.2, 9.0, 9.6], "RPBE": [8.1, 8.9, 9.5], "range": [0.4, 0.4, 0.3], "range_without_RPBE": [0.3, 0.3, 0.2]}}, "backward": {"rev-vdW-DF2_zero_point_change_to_the_top_eV": -0.02, "rev-vdW-DF2_prefactor_over_the_top_at_300_°C_per_s": "2.2e+12", "log10_rate_constant_per_s": {"rev-vdW-DF2": [1.5, 3.4, 4.7], "r²SCAN+rVV10": [0.5, 2.6, 4.0], "optB88-vdW": [1.6, 3.5, 4.8], "RPBE": [1.4, 3.3, 4.6], "range": [1.1, 0.9, 0.8], "range_without_RPBE": [1.1, 0.9, 0.8]}}}, "in_rev-vdW-DF2": {"apart": {"IrO(CH2CHCH2)*": "Ir to 3 Ir; C to 1 Ir (×2)", "IrO*": "Ir to 3 Ir", "CH2CHCH2*": "C to 1 Ir (×2)"}, "along_the_path": {"before": {"eV_against_the_top_on_the_structures_mesh": -0.39, "parting_Ir1–C7_Å": 2.08, "bonded": "Ir to 3 Ir; C to 1 Ir (×2)"}, "top": {"eV_against_the_top_on_the_structures_mesh": 0.0, "parting_Ir1–C7_Å": 2.32, "bonded": "Ir to 4 Ir; C to 1 Ir (×3)"}, "after": {"eV_against_the_top_on_the_structures_mesh": -0.76, "parting_Ir1–C7_Å": 3.59, "bonded": "Ir to 3 Ir; C to 1 Ir (×3)"}}, "at_the_top": {"bonds_to_the_slab_Å": {"Ir1–Ir(s)": [2.45, 2.46, 2.92, 2.97], "C2–Ir(s)": [2.12], "C5–Ir(s)": [2.19], "C7–Ir(s)": [2.39]}, "own_bonds_Å": {"C2–C5": 1.48, "Ir1–C7": 2.32, "C5–C7": 1.46, "Ir1–O10": 1.73}, "bader_charge_e": -0.1, "bader_charges_e": {"Ir1": 0.64, "C2": -0.1, "C5": -0.07, "C7": -0.17, "O10": -0.65}, "work_function_eV": {"clean": 5.75, "with_it": 5.25}, "d_band_centre_of_the_bonded_atoms_when_clean_eV": -2.13, "largest_move_of_a_slab_atom_Å": 0.32, "wavenumbers_cm-1": "115i 54 84 102 134 142 166 174 276 407 421 544 692 720 876 888 929 965 1021 1036 1142 1182 1318 1366 1406 2919 2963 2966 3030 3047", "structure_Å": "Ir1 0.00 0.00 1.97; C2 -1.14 4.57 2.17; H3 -0.85 5.53 2.62; H4 -2.10 4.22 2.58; C5 -0.07 3.55 2.21; H6 0.93 3.95 2.43; C7 -0.32 2.19 2.67; H8 0.45 1.86 3.38; H9 -1.36 2.02 2.98; O10 0.04 -0.98 3.39; Ir(s) 1.48 0.11 0.02; Ir(s) 0.00 2.46 0.31; Ir(s) -0.02 -2.20 0.04; Ir(s) -1.50 0.13 0.03; Ir(s) -1.38 4.87 0.08"}}, "run_times": ["a search for a fragment's poses with the learned potential PET-MAD (106 atoms): 1,056 s on 16 vCPUs (AMD EPYC).", "a search for a step's saddles with the learned potential PET-MAD (106 atoms): 2,059 s on 16 vCPUs (AMD EPYC).", "rev-vdW-DF2 search for a saddle and its ends in our DFT code, with the learned potential PET-MAD choosing the steps, 2 runs (106 atoms): 1,098 to 2,108 s each on 16 vCPUs (AMD EPYC).", "rev-vdW-DF2 relaxation of a slab in our DFT code (96 atoms): 58 s on 16 vCPUs (AMD EPYC).", "rev-vdW-DF2 single point on a slab in our DFT code, with a search for lower electronic states, 3 runs (96 to 106 atoms): 30 to 791 s each on 16 vCPUs (AMD EPYC).", "r²SCAN+rVV10 single point on a slab in our DFT code, with a search for lower electronic states, 2 runs (96 to 106 atoms): 206 to 363 s each on 16 vCPUs (AMD EPYC).", "optB88-vdW single point on a slab in our DFT code, with a search for lower electronic states, 2 runs (96 to 106 atoms): 52 to 130 s each on 16 vCPUs (AMD EPYC).", "RPBE single point on a slab in our DFT code, with a search for lower electronic states, 2 runs (96 to 106 atoms): 39 to 106 s each on 16 vCPUs (AMD EPYC).", "searches for saddles and their ends with a learned potential, and not DFT (106 atoms): 25 s on one shared H100.", "rev-vdW-DF2 force constants of an adsorbate by finite differences in our DFT code, 2 runs (106 atoms): 951 to 1,120 s each on 16 vCPUs (AMD EPYC)."]}